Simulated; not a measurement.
{"series": "Ions by the loss of Cl from ZrCl₄₋ₙBrₙ, in the gas", "what_changes": "the number of Cl ligands that Br replaces, n", "about": "These values are gathered from the members' own records, and the series may have further members that aren't given here. A pair of members is compared in the methods that have both. The methods disagree on it if two put it in opposite orders, each by more than any stated margin, and it's otherwise too close to tell if one is within that margin. Signs are counted likewise. A percentage is null where the mean size is within the margin. Agreement between methods doesn't show that they're right.", "quantities": [{"quantity": "the threshold at 0 K of dissociative attachment, with the electron on what is lost, in eV", "methods_and_checks": ["A threshold is the least energy that an electron has to bring for the parts at rest, with no barrier or resonance calculated, and a negative one means that the step gives out energy. Single points in PySCF, in a triple-zeta basis with diffuse functions (quadruple zeta for CCSD(T)), on ωB97X-D3(BJ) structures, with a shared spin–orbit shift and, unless the value is vertical, zero-point energy. A member may never have been made. Each ion has the lowest form that any start reached. Other isomers weren't searched for, and may lie lower. Thresholds of attachment aren't checked against measurements."], "members": [{"member": "e⁻ + ZrCl4 → ZrCl3 + Cl⁻", "ωB97M-V": 1.27, "PBE0-D3(BJ)": 1.34, "r²SCAN-D4": 1.37, "B2GP-PLYP-D3(BJ)": 1.43, "CCSD(T)": 1.36}, {"member": "e⁻ + ZrCl3Br → ZrCl2Br + Cl⁻", "ωB97M-V": 1.26, "PBE0-D3(BJ)": 1.34, "r²SCAN-D4": 1.37, "B2GP-PLYP-D3(BJ)": 1.43, "CCSD(T)": 1.36}, {"member": "e⁻ + ZrCl2Br2 → ZrClBr2 + Cl⁻", "ωB97M-V": 1.25, "PBE0-D3(BJ)": 1.33, "r²SCAN-D4": 1.36, "B2GP-PLYP-D3(BJ)": 1.43, "CCSD(T)": 1.35}, {"member": "e⁻ + ZrClBr3 → ZrBr3 + Cl⁻", "ωB97M-V": 1.24, "PBE0-D3(BJ)": 1.33, "r²SCAN-D4": 1.36, "B2GP-PLYP-D3(BJ)": 1.44, "CCSD(T)": 1.35}], "agreement": {"margin": 0.05, "all methods": {"on_each_member's_sign": {"agree": 4, "disagree": 0}, "on_each_pair's_order": {"agree": 0, "disagree": 0, "too_close_to_tell": 6}}, "PBE0-D3(BJ) against ωB97M-V": {"on_each_member's_sign": {"agree": 4, "disagree": 0}, "on_each_pair's_order": {"agree": 0, "disagree": 0, "too_close_to_tell": 6}, "mean_difference": 0.08, "mean_absolute_difference_as_percent_of_the_mean_size": 6.4, "mean_absolute_difference_in_changes_between_members_as_percent_of_their_mean_size": null}, "r²SCAN-D4 against ωB97M-V": {"on_each_member's_sign": {"agree": 4, "disagree": 0}, "on_each_pair's_order": {"agree": 0, "disagree": 0, "too_close_to_tell": 6}, "mean_difference": 0.11, "mean_absolute_difference_as_percent_of_the_mean_size": 8.8, "mean_absolute_difference_in_changes_between_members_as_percent_of_their_mean_size": null}, "B2GP-PLYP-D3(BJ) against ωB97M-V": {"on_each_member's_sign": {"agree": 4, "disagree": 0}, "on_each_pair's_order": {"agree": 0, "disagree": 0, "too_close_to_tell": 6}, "mean_difference": 0.177, "mean_absolute_difference_as_percent_of_the_mean_size": 14.1, "mean_absolute_difference_in_changes_between_members_as_percent_of_their_mean_size": null}, "CCSD(T) against ωB97M-V": {"on_each_member's_sign": {"agree": 4, "disagree": 0}, "on_each_pair's_order": {"agree": 0, "disagree": 0, "too_close_to_tell": 6}, "mean_difference": 0.1, "mean_absolute_difference_as_percent_of_the_mean_size": 8.0, "mean_absolute_difference_in_changes_between_members_as_percent_of_their_mean_size": null}}}, {"quantity": "the threshold at 0 K of dissociative ionisation, in eV", "methods_and_checks": ["A threshold is the least energy that an electron has to bring for the parts at rest, with no barrier or resonance calculated, and a negative one means that the step gives out energy. Single points in PySCF, in a triple-zeta basis with diffuse functions (quadruple zeta for CCSD(T)), on ωB97X-D3(BJ) structures, with a shared spin–orbit shift and, unless the value is vertical, zero-point energy. A member may never have been made. Each ion has the lowest form that any start reached. Other isomers weren't searched for, and may lie lower. The check that follows covers only the members that are marked as within it. On 16 measured thresholds of dissociative ionisation (of halomethanes, three hydrides and three carbonyls), ωB97M-V is off by a mean of 0.25 eV (2.1%), which passes the limit of 3% that was set beforehand, as do its trends."], "members": [{"member": "e⁻ + ZrCl4 → ZrCl3⁺ + Cl + 2 e⁻", "ωB97M-V": 12.74, "PBE0-D3(BJ)": 12.68, "r²SCAN-D4": 12.72, "B2GP-PLYP-D3(BJ)": 12.76, "CCSD(T)": 12.77}, {"member": "e⁻ + ZrCl3Br → ZrCl2Br⁺ + Cl + 2 e⁻", "ωB97M-V": 12.68, "PBE0-D3(BJ)": 12.6, "r²SCAN-D4": 12.65, "B2GP-PLYP-D3(BJ)": 12.68, "CCSD(T)": 12.7}, {"member": "e⁻ + ZrCl2Br2 → ZrClBr2⁺ + Cl + 2 e⁻", "ωB97M-V": 12.63, "PBE0-D3(BJ)": 12.54, "r²SCAN-D4": 12.58, "B2GP-PLYP-D3(BJ)": 12.61, "CCSD(T)": 12.63}, {"member": "e⁻ + ZrClBr3 → ZrBr3⁺ + Cl + 2 e⁻", "ωB97M-V": 12.58, "PBE0-D3(BJ)": 12.47, "r²SCAN-D4": 12.52, "B2GP-PLYP-D3(BJ)": 12.53, "CCSD(T)": 12.57}], "agreement": {"margin": 0.05, "all methods": {"on_each_member's_sign": {"agree": 4, "disagree": 0}, "on_each_pair's_order": {"agree": 4, "disagree": 0, "too_close_to_tell": 2}}, "PBE0-D3(BJ) against ωB97M-V": {"on_each_member's_sign": {"agree": 4, "disagree": 0}, "on_each_pair's_order": {"agree": 4, "disagree": 0, "too_close_to_tell": 2}, "mean_difference": -0.085, "mean_absolute_difference_as_percent_of_the_mean_size": 0.7, "mean_absolute_difference_in_changes_between_members_as_percent_of_their_mean_size": 30.2}, "r²SCAN-D4 against ωB97M-V": {"on_each_member's_sign": {"agree": 4, "disagree": 0}, "on_each_pair's_order": {"agree": 4, "disagree": 0, "too_close_to_tell": 2}, "mean_difference": -0.04, "mean_absolute_difference_as_percent_of_the_mean_size": 0.3, "mean_absolute_difference_in_changes_between_members_as_percent_of_their_mean_size": 26.4}, "B2GP-PLYP-D3(BJ) against ωB97M-V": {"on_each_member's_sign": {"agree": 4, "disagree": 0}, "on_each_pair's_order": {"agree": 4, "disagree": 0, "too_close_to_tell": 2}, "mean_difference": -0.0125, "mean_absolute_difference_as_percent_of_the_mean_size": 0.2, "mean_absolute_difference_in_changes_between_members_as_percent_of_their_mean_size": 43.4}, "CCSD(T) against ωB97M-V": {"on_each_member's_sign": {"agree": 4, "disagree": 0}, "on_each_pair's_order": {"agree": 4, "disagree": 0, "too_close_to_tell": 2}, "mean_difference": 0.01, "mean_absolute_difference_as_percent_of_the_mean_size": 0.1, "mean_absolute_difference_in_changes_between_members_as_percent_of_their_mean_size": 26.4}}}, {"quantity": "the threshold at 0 K of dissociative attachment, with the electron on what remains, in eV", "methods_and_checks": ["A threshold is the least energy that an electron has to bring for the parts at rest, with no barrier or resonance calculated, and a negative one means that the step gives out energy. Single points in PySCF, in a triple-zeta basis with diffuse functions (quadruple zeta for CCSD(T)), on ωB97X-D3(BJ) structures, with a shared spin–orbit shift and, unless the value is vertical, zero-point energy. A member may never have been made. Each ion has the lowest form that any start reached. Other isomers weren't searched for, and may lie lower. Thresholds of attachment aren't checked against measurements."], "members": [{"member": "e⁻ + ZrCl4 → ZrCl3⁻ + Cl", "note": "The methods disagree on the spin of ZrCl3⁻: the triplet is lower in PBE0-D3(BJ), by up to 0.02 eV. The relaxed ZrCl3⁻ is taken as the singlet in every method. In the reference determinant of B2GP-PLYP-D3(BJ), ZrCl3⁻ is a mixture of spins (⟨S²⟩ is 0.62, against 0.00 for a pure singlet), which makes B2GP-PLYP-D3(BJ) less sure.", "ωB97M-V": 3.44, "PBE0-D3(BJ)": 3.57, "r²SCAN-D4": 3.66, "B2GP-PLYP-D3(BJ)": 3.63, "CCSD(T)": 3.43}, {"member": "e⁻ + ZrCl3Br → ZrCl2Br⁻ + Cl", "note": "The methods disagree on the spin of ZrCl2Br⁻: the triplet is lower in PBE0-D3(BJ) and r²SCAN-D4, by up to 0.07 eV. The relaxed ZrCl2Br⁻ is taken as the singlet in every method. In ωB97M-V, ZrCl2Br⁻ is a mixture of spins (⟨S²⟩ is 0.33, against 0.00 for a pure singlet), and no energy is corrected for that.", "ωB97M-V": 3.39, "PBE0-D3(BJ)": 3.52, "r²SCAN-D4": 3.6, "B2GP-PLYP-D3(BJ)": 3.61, "CCSD(T)": 3.44}, {"member": "e⁻ + ZrCl2Br2 → ZrClBr2⁻ + Cl", "note": "The singlet of ZrClBr2⁻ lies too close to its triplet to be sure of its spin.", "ωB97M-V": 3.34, "PBE0-D3(BJ)": 3.38, "r²SCAN-D4": 3.5, "B2GP-PLYP-D3(BJ)": 3.56, "CCSD(T)": 3.44}, {"member": "e⁻ + ZrClBr3 → ZrBr3⁻ + Cl", "note": "The singlet of ZrBr3⁻ lies too close to its triplet to be sure of its spin.", "ωB97M-V": 3.27, "PBE0-D3(BJ)": 3.33, "r²SCAN-D4": 3.45, "B2GP-PLYP-D3(BJ)": 3.53, "CCSD(T)": 3.39}], "agreement": {"margin": 0.05, "all methods": {"on_each_member's_sign": {"agree": 4, "disagree": 0}, "on_each_pair's_order": {"agree": 0, "disagree": 0, "too_close_to_tell": 6}}, "PBE0-D3(BJ) against ωB97M-V": {"on_each_member's_sign": {"agree": 4, "disagree": 0}, "on_each_pair's_order": {"agree": 3, "disagree": 0, "too_close_to_tell": 3}, "mean_difference": 0.09, "mean_absolute_difference_as_percent_of_the_mean_size": 2.7, "mean_absolute_difference_in_changes_between_members_as_percent_of_their_mean_size": 60.7}, "r²SCAN-D4 against ωB97M-V": {"on_each_member's_sign": {"agree": 4, "disagree": 0}, "on_each_pair's_order": {"agree": 3, "disagree": 0, "too_close_to_tell": 3}, "mean_difference": 0.193, "mean_absolute_difference_as_percent_of_the_mean_size": 5.7, "mean_absolute_difference_in_changes_between_members_as_percent_of_their_mean_size": 37.5}, "B2GP-PLYP-D3(BJ) against ωB97M-V": {"on_each_member's_sign": {"agree": 4, "disagree": 0}, "on_each_pair's_order": {"agree": 3, "disagree": 0, "too_close_to_tell": 3}, "mean_difference": 0.222, "mean_absolute_difference_as_percent_of_the_mean_size": 6.6, "mean_absolute_difference_in_changes_between_members_as_percent_of_their_mean_size": 37.5}, "CCSD(T) against ωB97M-V": {"on_each_member's_sign": {"agree": 4, "disagree": 0}, "on_each_pair's_order": {"agree": 0, "disagree": 0, "too_close_to_tell": 6}, "mean_difference": 0.065, "mean_absolute_difference_as_percent_of_the_mean_size": 2.1, "mean_absolute_difference_in_changes_between_members_as_percent_of_their_mean_size": 78.6}}}]}